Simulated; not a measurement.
{"formula": "SrPtGa", "space_group": "Pnma", "property": "orbital make-up of the electronic states", "method": {"name": "r²SCAN, with Löwdin's projections of the states", "program": "our DFT code", "known_error": "In our tests on 61 crystals, our DFT code and VASP agreed within 0.05 eV on a centre and 1 point on a share nine times in ten, but another choice of orbitals often changes a share by 10 to 60% of itself, and typically moves a centre by 0.1 eV, or by 0.3 for an early metal's d and 0.7 for a metal's p."}, "notes": ["Our DFT code projects the states on free atoms' orbitals, made orthogonal by Löwdin's method, and our own script averages over energy, so counts and shares are approximate.", "A shell's centre is the mean energy of the middle 80% of its filled states, over all its element's atoms, and its marks are the means around their 10% and 90% points. Its count includes its share of the bonds, so a formally empty shell has one too.", "Energies are from the Fermi level, and states are counted down to −12 eV, or −17 for Ga 4s and Ga 4p. A shell may have gaps between its marks, so its centre is a mean and needn't be a level. Weight in a distant band can pull a mark far out, and the centre too.", "Densities of states are of both spins, and are converged to about 5%, except beside narrow peaks and in dips. Those at the Fermi level are averaged over about 0.1 eV, so beside a steep edge they take in its tail.", "The rest of the states lies in shells that aren't named, such as most elements' outer s, or in no orbital, as between the atoms. Most metals' empty p shells aren't projected on, so their neighbours' counts and shares take in part of that weight.", "The empty d shell of Sr is projected on for the shares, and not for the counts.", "The d shell of Sr is wide enough to take in part of the neighbours' states, so its weight at the Fermi level can be too high.", "These states are calculated without spin–orbit coupling, which would split Pt 5d."], "caution": "The crystal's structure or ground state is in some doubt; see the notes after the results.", "values": {"filled_shells": {"Pt 5d": {"electrons_per_atom": 9.2, "centre_eV": -3.18, "lower_mark_eV": -4.2, "upper_mark_eV": -2.2}, "Ga 4s": {"electrons_per_atom": 1.5, "centre_eV": -6.31, "lower_mark_eV": -8.1, "upper_mark_eV": -1.5}, "Ga 4p": {"electrons_per_atom": 2.4, "centre_eV": -2.71, "lower_mark_eV": -4.9, "upper_mark_eV": -0.2}}, "states_at_the_fermi_level_per_eV_per_atom": 0.77, "mean_states_per_eV_per_atom_in_ranges_from_the_fermi_level": {"−1.5 to 0 eV": 0.37, "−0.3 to 0 eV": 0.64, "0 to 0.3 eV": 0.62, "0 to 1.5 eV": 0.5}, "shares_at_the_fermi_level_percent": {"Ga 4p": 48, "Sr 4d": 26, "Pt 5d": 16, "Ga 4s": 2, "the rest": 9}, "states_at_the_fermi_level_per_eV_per_atom_of_its_element": {"Sr 4d": 0.59, "Pt 5d": 0.36, "Ga 4s": 0.05, "Ga 4p": 1.1}}, "structure": {"cell": {"a": 7.458, "b": 4.588, "c": 7.672}, "sites": [["Sr", "4c", 0.0112, 0.25, 0.1866], ["Pt", "4c", 0.3089, 0.25, 0.9], ["Ga", "4c", 0.1644, 0.25, 0.58]], "relaxed_in": "r²SCAN", "starting_structure": "a calculated one from the Alexandria database"}, "ground_state": {"method": "r²SCAN", "program": "our DFT code", "energy_above_hull_meV_per_atom": 50, "magnetic_order": "none"}, "notes_on_the_results": {"notes": ["Within 1.5 eV of the Fermi level the density of states, per eV and atom and averaged over about 0.1 eV, is highest (0.77) at the Fermi level. It stays above half of that from −0.47 to +1.43 eV. Within 1.5 eV of the Fermi level it is lowest (0.23) at −1.10 eV.", "The remaining notes are on the crystal's structure and ground state.", "The crystal lies 50 meV per atom above another structure of this formula, one from Alexandria in space group P2_13."]}, "run_times": {"this_property": ["Our DFT code, r²SCAN single point with density of states, 2 runs (12 atoms, 200 k-points, 1,134-point k-mesh for the density of states): 43 to 64 s each on 16 vCPUs (Intel Xeon).", "Of these, the runs added for the analysis of the shells (methods run: r²SCAN) used 11 vCPU-minutes.", "Of these, the runs added for the analysis of the Fermi level (methods run: r²SCAN) used 17 vCPU-minutes.", "A calculation may also rest on runs that weren't added for it."]}}